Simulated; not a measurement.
{"formula": "AuSCl5", "space_group": "P2_1/c", "property": "orbital make-up of the electronic states", "method": {"name": "r²SCAN+rVV10, with Löwdin's projections of the states", "program": "our DFT code", "known_error": "In our tests on 61 crystals, our DFT code and VASP agreed within 0.05 eV on a centre and 1 point on a share nine times in ten, but another choice of orbitals often changes a share by 10 to 60% of itself, and typically moves a centre by 0.1 eV, or by 0.3 for an early metal's d and 0.7 for a metal's p."}, "notes": ["Our DFT code projects the states on free atoms' orbitals, made orthogonal by Löwdin's method, and our own script averages over energy, so counts and shares are approximate.", "A shell's centre is the mean energy of the middle 80% of its filled states, over all its element's atoms, and its marks are the means around their 10% and 90% points. Its count includes its share of the bonds, so a formally empty shell has one too.", "Energies are from the valence-band top, and states are counted down to −12 eV, or −17 for S 3p and Cl 3p. A shell may have gaps between its marks, so its centre is a mean and needn't be a level. Weight in a distant band can pull a mark far out, and the centre too.", "The shares of the highest filled and the lowest empty state are means over any states that are degenerate with them. Those within 0.3 eV can differ, since a flatter band nearby can outweigh that state.", "The rest of the states lies in shells that aren't named, such as most elements' outer s, or in no orbital, as between the atoms. Most metals' empty p shells aren't projected on, so their neighbours' counts and shares take in part of that weight.", "These states are calculated without spin–orbit coupling, which would split Au 5d.", "The remaining notes are on the crystal's structure and ground state.", "In a crystal of molecules, the gap in r²SCAN+rVV10 was typically 35 to 45% narrower than by G₀W₀ in our tests."], "structure": {"cell": {"a": 8, "b": 8.081, "c": 12.798, "beta": 116.1}, "sites": [["Au", "4e", 0.0896, 0.1739, 0.1554], ["S", "4e", 0.236, 0.2273, 0.0354], ["Cl", "4e", 0.0761, 0.617, 0.2399], ["Cl", "4e", 0.179, 0.6514, 0.5186], ["Cl", "4e", 0.2468, 0.024, 0.5457], ["Cl", "4e", 0.3559, 0.2096, 0.323], ["Cl", "4e", 0.506, 0.1667, 0.1209]], "relaxed_in": "r²SCAN+rVV10", "starting_structure": "a measured one from the Crystallography Open Database"}, "values": {"filled_shells": {"Au 5d": {"electrons_per_atom": 9.1, "centre_eV": -3.65, "lower_mark_eV": -5.6, "upper_mark_eV": -1.2}, "S 3p": {"electrons_per_atom": 3.5, "centre_eV": null, "lower_mark_eV": null, "upper_mark_eV": -0.7}, "Cl 3p": {"electrons_per_atom": 5.2, "centre_eV": -1.88, "lower_mark_eV": -5.2, "upper_mark_eV": -0.3}}, "shares_within_0.3_eV_of_the_valence_band_top_percent": {"Cl 3p": 86, "Au 5d": 9, "S 3p": 3, "the rest": 1}, "shares_within_0.3_eV_of_the_conduction_band_bottom_percent": {"Cl 3p": 51, "Au 5d": 28, "S 3p": 17, "the rest": 5}, "shares_of_the_highest_filled_state_percent": {"Cl 3p": 89, "Au 5d": 6, "S 3p": 4, "the rest": 1}, "shares_of_the_lowest_empty_state_percent": {"Cl 3p": 49, "Au 5d": 28, "S 3p": 18, "the rest": 5}}, "ground_state": {"method": "r²SCAN+rVV10", "program": "our DFT code", "energy_above_hull_meV_per_atom": 0, "magnetic_order": "none"}, "notes_on_the_results": {"notes": ["Part of S 3p lies far down, among the s bands, which pull its lower mark down to −10.3 eV, and can pull its centre too, which comes out at −4.90 eV, so neither is given as a value."]}, "run_times": {"this_property": ["Our DFT code, r²SCAN+rVV10 single point with density of states (28 atoms, 36 k-points, 245-point k-mesh for the density of states): 82 s on 16 vCPUs (Intel Xeon)."]}}